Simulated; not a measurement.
{"formula": "Y3Ga3Si2", "space_group": "Cmcm", "property": "orbital make-up of the electronic states", "method": {"name": "r²SCAN, with Löwdin's projections of the states", "program": "our DFT code", "known_error": "In our tests on 61 crystals, our DFT code and VASP agreed within 0.05 eV on a centre and 1 point on a share nine times in ten, but another choice of orbitals often changes a share by 10 to 60% of itself, and typically moves a centre by 0.1 eV, or by 0.3 for an early metal's d and 0.7 for a metal's p."}, "notes": ["Our DFT code projects the states on free atoms' orbitals, made orthogonal by Löwdin's method, and our own script averages over energy, so counts and shares are approximate.", "A shell's centre is the mean energy of the middle 80% of its filled states, over all its element's atoms, and its marks are the means around their 10% and 90% points. Its count includes its share of the bonds, so a formally empty shell has one too.", "Energies are from the Fermi level, and states are counted down to −17 eV. A shell may have gaps between its marks, so its centre is a mean and needn't be a level. Weight in a distant band can pull a mark far out, and the centre too.", "Densities of states are of both spins, and are converged to about 5%, except beside narrow peaks and in dips. Those at the Fermi level are averaged over about 0.1 eV, so beside a steep edge they take in its tail.", "The rest of the states lies in shells that aren't named, such as most elements' outer s, or in no orbital, as between the atoms. Most metals' empty p shells aren't projected on, so their neighbours' counts and shares take in part of that weight.", "The d shell of Y is wide enough to take in part of the neighbours' states, so its weight in the filled states and at the Fermi level can be too high."], "structure": {"cell": {"a": 4.03, "b": 10.872, "c": 15.213}, "sites": [["Y", "4c", 0, 0.0696, 0.25], ["Y", "8f", 0, 0.3568, 0.0924], ["Ga", "4c", 0, 0.8009, 0.25], ["Ga", "8f", 0, 0.0736, 0.0567], ["Si", "8f", 0, 0.348, 0.6212]], "relaxed_in": "r²SCAN", "starting_structure": "a calculated one from the Alexandria database"}, "values": {"filled_shells": {"Y 4d": {"electrons_per_atom": 2.2, "centre_eV": -2.28, "lower_mark_eV": -7.4, "upper_mark_eV": -0.3}, "Ga 4s": {"electrons_per_atom": 1.0, "centre_eV": -7.41, "lower_mark_eV": -10.4, "upper_mark_eV": -3.2}, "Ga 4p": {"electrons_per_atom": 2.3, "centre_eV": -3.34, "lower_mark_eV": -8.2, "upper_mark_eV": -1.0}, "Si 3p": {"electrons_per_atom": 2.9, "centre_eV": -3.48, "lower_mark_eV": -7.3, "upper_mark_eV": -1.5}}, "states_at_the_fermi_level_per_eV_per_atom": 0.44, "mean_states_per_eV_per_atom_in_ranges_from_the_fermi_level": {"−1.5 to 0 eV": 0.38, "−0.3 to 0 eV": 0.37, "0 to 0.3 eV": 0.47, "0 to 1.5 eV": 0.41}, "shares_at_the_fermi_level_percent": {"Y 4d": 61, "Ga 4p": 23, "Si 3p": 8, "Ga 4s": 2, "the rest": 6}, "states_at_the_fermi_level_per_eV_per_atom_of_its_element": {"Y 4d": 0.72, "Ga 4s": 0.026, "Ga 4p": 0.27, "Si 3p": 0.14}}, "ground_state": {"method": "r²SCAN", "program": "our DFT code", "energy_above_hull_meV_per_atom": 60, "magnetic_order": "none"}, "notes_on_the_results": {"notes": ["Within 1.5 eV of the Fermi level the density of states, per eV and atom and averaged over about 0.1 eV, is highest (0.55) at +1.10 eV. Within 1.5 eV of the Fermi level it is lowest (0.23) at +0.65 eV."]}, "run_times": {"this_property": ["Our DFT code, r²SCAN single point with density of states (16 atoms, 243 k-points, 1,445-point k-mesh for the density of states): 63 s on 16 vCPUs (AMD EPYC)."]}}